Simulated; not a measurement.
{"formula": "CrGeTe3", "space_group": "R-3", "property": "lattice thermal conductivity", "of": {"temperature_K": 300}, "method": {"name": "the phonons' Boltzmann equation with three-phonon, four-phonon and isotope scattering but none by spins, and wave-like tunnelling between branches, on forces from r²SCAN+rVV10", "program": "The DFT code, phono3py 4.13 and FourPhonon 1.3, with our own scripts for the force constants", "known_error": "In our test of r²SCAN+rVV10 near 300 K on 14 crystals of layers or chains, and none of molecules, it was typically a factor of 1.4 from the measured value, and mostly too high. None of those was a metal or a magnet, or held hydrogen."}, "notes": ["The conductivity is a mean over directions, for the perfect lattice as it is at 0 K, whether or not that survives to this temperature.", "Across weak bonds the value is the least sure: in three layered crystals, other random supercells moved it by 11 to 24%, and the ratio of the best direction to the worst by up to 37%.", "The forces are those of the ferromagnetic state that was calculated, at 0 K. Heat that the spins carry is left out, and so is their scattering of phonons. That scattering would lower the lattice's part, above all where the spins are disordered. In our test at 300 K, MnF₂, MnO and MnTe, and NiO and Fe₂O₃ with a U, came out at 0.7 to 1.4 times their measured conductivities, but Cr₂O₃ at 3.4 times.", "The strongest bonds set the cubic forces' share, which says little of a loosely held atom.", "The carriers' medians are weighted by the heat that each mode carries, and that of the free path needn't be the product of the other two. These medians follow whichever modes still carry the heat, so more scattering can raise them.", "The carriers' speed along a direction is only its part that way, and the figures that name no direction are of the mean.", "Branches are counted from the lowest at each wavevector.", "The phonons' mesh has 1,089 wavevectors, and a listed mode's share of the heat is that of all its equivalent wavevectors together. The modes nearest Γ also stand for the longer waves that the mesh misses, so their shares, and those of the lowest frequencies, depend on the mesh.", "Tunnelling between branches is in the conductivity, and is left out of the shares of the heat and of the medians.", "The grains' walls are taken to scatter every phonon. The values by axis within one grain have the bulk crystal's tunnelling.", "The heat capacity and the diffusivity too are the vibrations' alone.", "Wavevectors q are in the reciprocal axes of the conventional cell.", "The values leave out spin–orbit coupling.", "The remaining notes are on the crystal's structure and ground state.", "Without a U, the gap in r²SCAN+rVV10 of a compound with moments on an open d shell can be several times too narrow.", "With spin–orbit coupling a gap in r²SCAN+rVV10 is usually too narrow, so it needn't be nearer the real one than the gap without.", "r²SCAN+rVV10 can choose the wrong magnetic order, or give one to a crystal that really has none."], "caution": "Some of these results are doubtful; see the notes after them.", "values": {"conductivity_W_per_m_K": 8.5, "conductivity_by_axis_W_per_m_K": {"a": 12, "b": 12, "c": 1.5}, "isotopically_pure_conductivity_W_per_m_K": 8.8, "conductivity_in_100_nm_grains_W_per_m_K": 4.2, "conductivity_by_axis_within_one_100_nm_grain_W_per_m_K": {"a": 5.9, "b": 5.9, "c": 0.69}, "frequency_below_which_heat_is_carried_in_100_nm_grains_cm-1": {"50%": 46, "90%": 78}, "percent_of_heat_by_the_lowest_three_branches_in_100_nm_grains": 74, "lattice_thermal_diffusivity_mm2_per_s": 6.1, "isochoric_heat_capacity_MJ_per_m3_K": 1.39, "heat_carriers": {"median_free_path_nm": 94, "median_speed_km_per_s": 2.0, "median_lifetime_ps": 45, "percent_of_heat_capacity_that_carries_half_the_heat": 1.9}, "heat_carriers_along_the_best_direction": {"median_speed_km_per_s": 1.7, "median_lifetime_ps": 44, "percent_of_heat_capacity_that_carries_half_the_heat": 1.2}, "heat_carriers_along_the_worst_direction": {"median_speed_km_per_s": 1.1, "median_lifetime_ps": 74, "percent_of_heat_capacity_that_carries_half_the_heat": 0.2}, "frequency_below_which_heat_is_carried_cm-1": {"50%": 38, "90%": 68}, "percent_of_heat_by_frequency_cm-1": {"0 to 20": 10, "20 to 30": 23, "30 to 40": 21, "40 to 50": 17, "50 to 60": 13, "60 to 70": 7, "70 to 80": 5, "over 80": 5}, "percent_of_heat_by_branch": {"1": 21, "2": 30, "3": 33, "4": 4, "5": 2, "6": 5, "7 to 30": 5}, "modes_that_carry_the_most_heat": [{"branch": 3, "at": "q = (1/11, 0, 0)", "equivalent_wavevectors": 6, "frequency_cm-1": 20, "speed_km_per_s": 3.9, "lifetime_ps": 200, "percent_of_heat": 5.2}, {"branch": 3, "at": "q = (1/11, 0, 1/3)", "equivalent_wavevectors": 6, "frequency_cm-1": 22, "speed_km_per_s": 3.6, "lifetime_ps": 120, "percent_of_heat": 2.6}, {"branch": 3, "at": "q = (0, 1/11, 1/3)", "equivalent_wavevectors": 6, "frequency_cm-1": 22, "speed_km_per_s": 3.6, "lifetime_ps": 110, "percent_of_heat": 2.4}, {"branch": 2, "at": "q = (1/11, 0, 0)", "equivalent_wavevectors": 6, "frequency_cm-1": 13, "speed_km_per_s": 2.5, "lifetime_ps": 140, "percent_of_heat": 1.6}, {"branch": 3, "at": "q = (1/11, 1/11, 0)", "equivalent_wavevectors": 6, "frequency_cm-1": 35, "speed_km_per_s": 3.7, "lifetime_ps": 80, "percent_of_heat": 1.5}, {"branch": 3, "at": "q = (1/11, 1/11, 1/3)", "equivalent_wavevectors": 6, "frequency_cm-1": 35, "speed_km_per_s": 3.6, "lifetime_ps": 85, "percent_of_heat": 1.4}, {"branch": 2, "at": "q = (0, 1/11, 1/3)", "equivalent_wavevectors": 6, "frequency_cm-1": 14, "speed_km_per_s": 2.4, "lifetime_ps": 140, "percent_of_heat": 1.3}, {"branch": 2, "at": "q = (1/11, 0, 1/3)", "equivalent_wavevectors": 6, "frequency_cm-1": 14, "speed_km_per_s": 2.4, "lifetime_ps": 140, "percent_of_heat": 1.2}], "heat_capacity_weighted_anharmonic_linewidth_percent_of_frequency": 0.9, "cubic_forces_at_classical_thermal_displacements_percent_of_harmonic": 17, "four_phonon_percent_of_heat_carrying_phonons_scattering": 6, "tunnelling_percent_of_conductivity": 1}, "measured": ["The measured thermal conductivity of the lattice is about 5.34 W/(m K), in the basal plane, at 300 K, on a single crystal (Liu et al., arXiv:2203.00817, 2022).", "Defects scatter too, so a real sample's value tends to lie below a perfect crystal's.", "Measured: thermal conductivity 1.477 W/(m K) (polycrystal, 300 K, less the electrons' part, total conductivity less the Wiedemann-Franz electronic part).", "Measured: thermal conductivity 5.34 W/(m K) (single crystal, in the basal plane, 300 K, in-plane total conductivity).", "Measured: thermal conductivity 1.4 W/(m K) (polycrystal, 95% dense, 295 K, laser flash).", "Measured: thermal conductivity 1.8 W/(m K) (polycrystal, 300 K, laser flash)."], "structure": {"cell": {"a": 6.875, "c": 20.768}, "sites": [["Cr", "6c", 0, 0, 0.1658], ["Ge", "6c", 0, 0, 0.4427], ["Te", "18f", -0.0029, 0.3671, 0.583]], "relaxed_in": "r²SCAN+rVV10", "starting_structure": "a measured one from the Crystallography Open Database"}, "ground_state": {"method": "r²SCAN+rVV10", "program": "dft", "energy_above_hull_meV_per_atom": 0, "magnetic_order": "ferromagnetic"}, "notes_on_the_results": {"notes": ["The force constants were fitted to the forces in 142 randomly displaced supercells, without the long-range forces of Born charges, which couldn't be calculated.", "The conductivity would be 7% higher without four-phonon scattering, and 4% lower in the relaxation-time approximation.", "Our own correction for the longest sound waves, which phono3py's mesh samples poorly, gives 8% of the conductivity.", "By the fitted force constants, the lowest optical mode at Γ is 69 cm⁻¹, with 59% of its kinetic energy on Ge and 36% on Te; and the lowest mode of the waves that double the cell, at q = (0, 0, 3/2), is 20 cm⁻¹, moving the atoms mostly perpendicular to c, with 75% of its kinetic energy on Te, 14% on Ge and 11% on Cr. Under 40 cm⁻¹ the fit can be off by tens of cm⁻¹, and can hide a weak instability.", "A separate calculation of its harmonic spectrum, by frozen waves, found no imaginary mode at its own wavevectors."]}, "run_times": {"this_property": ["Drawing of randomly displaced supercells: 1 s on 4 vCPUs (Intel Xeon).", "r²SCAN+rVV10 single point, 146 runs (spin-polarised): from 13 s (30 atoms, 2×2×2 k-mesh) to 99 s (50 atoms, 18 k-points) on 16 vCPUs, summing to 78 min.", "PBEsol+U single point, 13 runs (10 atoms, spin-polarised): from 6 s (25 k-points, light settings) to 38 s (50 k-points) on 4 vCPUs (AMD EPYC), summing to 3.8 min.", "PBEsol+U search for the lowest filling of the orbitals, 2 runs (10 atoms, 16 k-points, spin-polarised, light settings): 4 to 95 s each on 4 vCPUs (AMD EPYC).", "PBEsol+U relaxation, 2 runs (10 atoms, spin-polarised): 10 s (196 k-points, 2 steps) and 14 s (81 k-points, 7 steps) on 16 vCPUs (AMD EPYC).", "PBEsol+U single point with band energies, 3 runs (10 atoms, 196 k-points, spin-polarised): from 9 s (bands at 43 k-points) to 20 s (bands at 92 k-points) on 16 vCPUs (AMD EPYC), summing to 38 s.", "PBEsol+U single point with band energies (10 atoms, 196 k-points, bands at 15 k-points, spin-polarised): 23 s on 4 vCPUs (AMD EPYC).", "phono3py and FourPhonon, phonon Boltzmann transport with three-phonon scattering and randomly sampled four-phonon processes, after a fit of force constants to given forces (10 atoms, 1,089 three-phonon q-points): 3.9 min on 16 vCPUs (AMD EPYC).", "Together these used 23 vCPU-hours."]}}